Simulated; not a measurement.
{"series": "Core levels after adsorption of Hf(OtBu)4 on hydroxylated crystalline oxides", "what_changes": "the oxide", "about": "These values are gathered from the members' own records, and the series may have further members that aren't given here. A pair of members is compared in the methods that have both. The methods disagree on it if two put it in opposite orders, each by more than any stated margin, and it's otherwise too close to tell if one is within that margin. Signs are counted likewise. A percentage is null where the mean size is within the margin. Agreement between methods doesn't show that they're right.", "quantities": [{"quantity": "Hf 4f7/2 binding energy from the clean face's vacuum level, in eV", "methods_and_checks": ["Plane-wave PAW DFT in VASP 6.6.1, as the difference of total energies with and without a core hole, corrected on a surface for the hole's periodic images. Each functional takes the same structure, which r²SCAN+rVV10 in our DFT code relaxed, mostly from a learned potential's proposal. Each element's binding energies are tied to one measured line, so the functionals' agreement on their size shows little, and it's their changes between members that test them. The runs have a frozen core, and on our test molecules r²SCAN's 2p shifts of Al, Si, P and S were on average 6 to 7% larger than all-electron PySCF's, by up to 0.6 eV, and some metals' were off by as large a share or more. A small shift whose initial- and final-state parts nearly cancel can be off by a larger one. A member with unlike atoms of an element gives the sort that its note names. Unless the quantity names an element, that atom can be of another element from one member to the next, as the one that binds comes first. Outside metals each face has its own zero, its vacuum level, so a change of binding energy between faces includes that of their potentials, and spectra wouldn't show it as it stands. Members can differ in their site and coverage, and their own records have the known errors."], "members": [{"member": "hydroxylated α-Al₂O₃(0001), with 15.3 bridging OH per nm²", "note": "4f7/2 of Hf in Hf(OtBu)4, bonded to 4 O, and to O of the surface; its sort is unchecked against measurements", "r²SCAN": 20.59, "HSE06": 20.62, "PBEsol": 20.23}, {"member": "hydroxylated monoclinic HfO₂(-111), with 2.3 terminal OH and 2.3 bridging OH per nm²", "note": "4f7/2 of Hf in Hf(OtBu)4, bonded to 4 O, and to 2 O of the surface; its sort is unchecked against measurements", "r²SCAN": 21.37, "HSE06": 21.38, "PBEsol": 21.0}], "agreement": {"margin": 0.1, "all methods": {"on_each_member's_sign": {"agree": 2, "disagree": 0}, "on_each_pair's_order": {"agree": 1, "disagree": 0}}, "HSE06 against r²SCAN": {"on_each_member's_sign": {"agree": 2, "disagree": 0}, "on_each_pair's_order": {"agree": 1, "disagree": 0}, "mean_difference": 0.02, "mean_absolute_difference_as_percent_of_the_mean_size": 0.1, "mean_absolute_difference_in_changes_between_members_as_percent_of_their_mean_size": 2.6}, "PBEsol against r²SCAN": {"on_each_member's_sign": {"agree": 2, "disagree": 0}, "on_each_pair's_order": {"agree": 1, "disagree": 0}, "mean_difference": -0.365, "mean_absolute_difference_as_percent_of_the_mean_size": 1.7, "mean_absolute_difference_in_changes_between_members_as_percent_of_their_mean_size": 1.3}}}, {"quantity": "shift from free Hf(OtBu)4's Hf bonded to 4 O, in eV", "methods_and_checks": ["Plane-wave PAW DFT in VASP 6.6.1, as the difference of total energies with and without a core hole, corrected on a surface for the hole's periodic images. Each functional takes the same structure, which r²SCAN+rVV10 in our DFT code relaxed, mostly from a learned potential's proposal. Each element's binding energies are tied to one measured line, so the functionals' agreement on their size shows little, and it's their changes between members that test them. The runs have a frozen core, and on our test molecules r²SCAN's 2p shifts of Al, Si, P and S were on average 6 to 7% larger than all-electron PySCF's, by up to 0.6 eV, and some metals' were off by as large a share or more. A small shift whose initial- and final-state parts nearly cancel can be off by a larger one. A member with unlike atoms of an element gives the sort that its note names. Unless the quantity names an element, that atom can be of another element from one member to the next, as the one that binds comes first. Outside metals each face has its own zero, its vacuum level, so a change of binding energy between faces includes that of their potentials, and spectra wouldn't show it as it stands. Members can differ in their site and coverage, and their own records have the known errors."], "members": [{"member": "hydroxylated α-Al₂O₃(0001), with 15.3 bridging OH per nm²", "note": "4f7/2 of Hf in Hf(OtBu)4, bonded to 4 O, and to O of the surface; counted from free Hf(OtBu)4's Hf bonded to 4 O; its sort is unchecked against measurements", "r²SCAN": -0.49, "HSE06": -0.47, "PBEsol": -0.54}, {"member": "hydroxylated monoclinic HfO₂(-111), with 2.3 terminal OH and 2.3 bridging OH per nm²", "note": "4f7/2 of Hf in Hf(OtBu)4, bonded to 4 O, and to 2 O of the surface; counted from free Hf(OtBu)4's Hf bonded to 4 O; its sort is unchecked against measurements", "r²SCAN": 0.29, "HSE06": 0.29, "PBEsol": 0.23}], "agreement": {"margin": 0.1, "all methods": {"on_each_member's_sign": {"agree": 2, "disagree": 0}, "on_each_pair's_order": {"agree": 1, "disagree": 0}}, "HSE06 against r²SCAN": {"on_each_member's_sign": {"agree": 2, "disagree": 0}, "on_each_pair's_order": {"agree": 1, "disagree": 0}, "mean_difference": 0.01, "mean_absolute_difference_as_percent_of_the_mean_size": 2.6, "mean_absolute_difference_in_changes_between_members_as_percent_of_their_mean_size": 2.6}, "PBEsol against r²SCAN": {"on_each_member's_sign": {"agree": 2, "disagree": 0}, "on_each_pair's_order": {"agree": 1, "disagree": 0}, "mean_difference": -0.055, "mean_absolute_difference_as_percent_of_the_mean_size": 14.1, "mean_absolute_difference_in_changes_between_members_as_percent_of_their_mean_size": 1.3}}}, {"quantity": "O 1s binding energy from the clean face's vacuum level, in eV", "methods_and_checks": ["Plane-wave PAW DFT in VASP 6.6.1, as the difference of total energies with and without a core hole, corrected on a surface for the hole's periodic images. Each functional takes the same structure, which r²SCAN+rVV10 in our DFT code relaxed, mostly from a learned potential's proposal. Each element's binding energies are tied to one measured line, so the functionals' agreement on their size shows little, and it's their changes between members that test them. The runs have a frozen core, and on our test molecules r²SCAN's 2p shifts of Al, Si, P and S were on average 6 to 7% larger than all-electron PySCF's, by up to 0.6 eV, and some metals' were off by as large a share or more. A small shift whose initial- and final-state parts nearly cancel can be off by a larger one. A member with unlike atoms of an element gives the sort that its note names. Unless the quantity names an element, that atom can be of another element from one member to the next, as the one that binds comes first. Outside metals each face has its own zero, its vacuum level, so a change of binding energy between faces includes that of their potentials, and spectra wouldn't show it as it stands. Members can differ in their site and coverage, and their own records have the known errors."], "members": [{"member": "hydroxylated α-Al₂O₃(0001), with 15.3 bridging OH per nm²", "note": "1s of O in Hf(OtBu)4, bonded to C and Hf; its sort is unchecked against measurements", "r²SCAN": 534.71, "HSE06": 534.66, "PBEsol": 534.88}, {"member": "hydroxylated monoclinic HfO₂(-111), with 2.3 terminal OH and 2.3 bridging OH per nm²", "note": "1s of O in Hf(OtBu)4, bonded to C and Hf, and to Hf of the surface; its sort is unchecked against measurements", "r²SCAN": 536.02, "HSE06": 536.02, "PBEsol": 536.13}], "agreement": {"margin": 0.1, "all methods": {"on_each_member's_sign": {"agree": 2, "disagree": 0}, "on_each_pair's_order": {"agree": 1, "disagree": 0}}, "HSE06 against r²SCAN": {"on_each_member's_sign": {"agree": 2, "disagree": 0}, "on_each_pair's_order": {"agree": 1, "disagree": 0}, "mean_difference": -0.025, "mean_absolute_difference_as_percent_of_the_mean_size": 0.0, "mean_absolute_difference_in_changes_between_members_as_percent_of_their_mean_size": 3.8}, "PBEsol against r²SCAN": {"on_each_member's_sign": {"agree": 2, "disagree": 0}, "on_each_pair's_order": {"agree": 1, "disagree": 0}, "mean_difference": 0.14, "mean_absolute_difference_as_percent_of_the_mean_size": 0.0, "mean_absolute_difference_in_changes_between_members_as_percent_of_their_mean_size": 4.6}}}, {"quantity": "shift from free Hf(OtBu)4's O bonded to C and Hf, in eV", "methods_and_checks": ["Plane-wave PAW DFT in VASP 6.6.1, as the difference of total energies with and without a core hole, corrected on a surface for the hole's periodic images. Each functional takes the same structure, which r²SCAN+rVV10 in our DFT code relaxed, mostly from a learned potential's proposal. Each element's binding energies are tied to one measured line, so the functionals' agreement on their size shows little, and it's their changes between members that test them. The runs have a frozen core, and on our test molecules r²SCAN's 2p shifts of Al, Si, P and S were on average 6 to 7% larger than all-electron PySCF's, by up to 0.6 eV, and some metals' were off by as large a share or more. A small shift whose initial- and final-state parts nearly cancel can be off by a larger one. A member with unlike atoms of an element gives the sort that its note names. Unless the quantity names an element, that atom can be of another element from one member to the next, as the one that binds comes first. Outside metals each face has its own zero, its vacuum level, so a change of binding energy between faces includes that of their potentials, and spectra wouldn't show it as it stands. Members can differ in their site and coverage, and their own records have the known errors."], "members": [{"member": "hydroxylated α-Al₂O₃(0001), with 15.3 bridging OH per nm²", "note": "1s of O in Hf(OtBu)4, bonded to C and Hf; counted from free Hf(OtBu)4's O bonded to C and Hf; its sort is unchecked against measurements", "r²SCAN": -1.51, "HSE06": -1.54, "PBEsol": -1.47}, {"member": "hydroxylated monoclinic HfO₂(-111), with 2.3 terminal OH and 2.3 bridging OH per nm²", "note": "1s of O in Hf(OtBu)4, bonded to C and Hf, and to Hf of the surface; counted from free Hf(OtBu)4's O bonded to C and Hf; its sort is unchecked against measurements", "r²SCAN": -0.19, "HSE06": -0.18, "PBEsol": -0.22}], "agreement": {"margin": 0.1, "all methods": {"on_each_member's_sign": {"agree": 2, "disagree": 0}, "on_each_pair's_order": {"agree": 1, "disagree": 0}}, "HSE06 against r²SCAN": {"on_each_member's_sign": {"agree": 2, "disagree": 0}, "on_each_pair's_order": {"agree": 1, "disagree": 0}, "mean_difference": -0.01, "mean_absolute_difference_as_percent_of_the_mean_size": 2.4, "mean_absolute_difference_in_changes_between_members_as_percent_of_their_mean_size": 3.0}, "PBEsol against r²SCAN": {"on_each_member's_sign": {"agree": 2, "disagree": 0}, "on_each_pair's_order": {"agree": 1, "disagree": 0}, "mean_difference": 0.005, "mean_absolute_difference_as_percent_of_the_mean_size": 4.1, "mean_absolute_difference_in_changes_between_members_as_percent_of_their_mean_size": 5.3}}}, {"quantity": "C 1s binding energy from the clean face's vacuum level, in eV", "methods_and_checks": ["Plane-wave PAW DFT in VASP 6.6.1, as the difference of total energies with and without a core hole, corrected on a surface for the hole's periodic images. Each functional takes the same structure, which r²SCAN+rVV10 in our DFT code relaxed, mostly from a learned potential's proposal. Each element's binding energies are tied to one measured line, so the functionals' agreement on their size shows little, and it's their changes between members that test them. The runs have a frozen core, and on our test molecules r²SCAN's 2p shifts of Al, Si, P and S were on average 6 to 7% larger than all-electron PySCF's, by up to 0.6 eV, and some metals' were off by as large a share or more. A small shift whose initial- and final-state parts nearly cancel can be off by a larger one. A member with unlike atoms of an element gives the sort that its note names. Unless the quantity names an element, that atom can be of another element from one member to the next, as the one that binds comes first. Outside metals each face has its own zero, its vacuum level, so a change of binding energy between faces includes that of their potentials, and spectra wouldn't show it as it stands. Members can differ in their site and coverage, and their own records have the known errors."], "members": [{"member": "hydroxylated α-Al₂O₃(0001), with 15.3 bridging OH per nm²", "note": "1s of C in Hf(OtBu)4, bonded to O and 3 C; its sort is unchecked against measurements", "r²SCAN": 290.42, "HSE06": 290.47, "PBEsol": 290.5}, {"member": "hydroxylated monoclinic HfO₂(-111), with 2.3 terminal OH and 2.3 bridging OH per nm²", "note": "1s of C in Hf(OtBu)4, bonded to O and 3 C; its sort is unchecked against measurements", "r²SCAN": 291.42, "HSE06": 291.51, "PBEsol": 291.47}], "agreement": {"margin": 0.1, "all methods": {"on_each_member's_sign": {"agree": 2, "disagree": 0}, "on_each_pair's_order": {"agree": 1, "disagree": 0}}, "HSE06 against r²SCAN": {"on_each_member's_sign": {"agree": 2, "disagree": 0}, "on_each_pair's_order": {"agree": 1, "disagree": 0}, "mean_difference": 0.07, "mean_absolute_difference_as_percent_of_the_mean_size": 0.0, "mean_absolute_difference_in_changes_between_members_as_percent_of_their_mean_size": 4.0}, "PBEsol against r²SCAN": {"on_each_member's_sign": {"agree": 2, "disagree": 0}, "on_each_pair's_order": {"agree": 1, "disagree": 0}, "mean_difference": 0.065, "mean_absolute_difference_as_percent_of_the_mean_size": 0.0, "mean_absolute_difference_in_changes_between_members_as_percent_of_their_mean_size": 3.0}}}, {"quantity": "shift from free Hf(OtBu)4's C bonded to O and 3 C, in eV", "methods_and_checks": ["Plane-wave PAW DFT in VASP 6.6.1, as the difference of total energies with and without a core hole, corrected on a surface for the hole's periodic images. Each functional takes the same structure, which r²SCAN+rVV10 in our DFT code relaxed, mostly from a learned potential's proposal. Each element's binding energies are tied to one measured line, so the functionals' agreement on their size shows little, and it's their changes between members that test them. The runs have a frozen core, and on our test molecules r²SCAN's 2p shifts of Al, Si, P and S were on average 6 to 7% larger than all-electron PySCF's, by up to 0.6 eV, and some metals' were off by as large a share or more. A small shift whose initial- and final-state parts nearly cancel can be off by a larger one. A member with unlike atoms of an element gives the sort that its note names. Unless the quantity names an element, that atom can be of another element from one member to the next, as the one that binds comes first. Outside metals each face has its own zero, its vacuum level, so a change of binding energy between faces includes that of their potentials, and spectra wouldn't show it as it stands. Members can differ in their site and coverage, and their own records have the known errors."], "members": [{"member": "hydroxylated α-Al₂O₃(0001), with 15.3 bridging OH per nm²", "note": "1s of C in Hf(OtBu)4, bonded to O and 3 C; counted from free Hf(OtBu)4's C bonded to O and 3 C; its sort is unchecked against measurements", "r²SCAN": -1.34, "HSE06": -1.39, "PBEsol": -1.35}, {"member": "hydroxylated monoclinic HfO₂(-111), with 2.3 terminal OH and 2.3 bridging OH per nm²", "note": "1s of C in Hf(OtBu)4, bonded to O and 3 C; counted from free Hf(OtBu)4's C bonded to O and 3 C; its sort is unchecked against measurements", "r²SCAN": -0.34, "HSE06": -0.34, "PBEsol": -0.38}], "agreement": {"margin": 0.1, "all methods": {"on_each_member's_sign": {"agree": 2, "disagree": 0}, "on_each_pair's_order": {"agree": 1, "disagree": 0}}, "HSE06 against r²SCAN": {"on_each_member's_sign": {"agree": 2, "disagree": 0}, "on_each_pair's_order": {"agree": 1, "disagree": 0}, "mean_difference": -0.025, "mean_absolute_difference_as_percent_of_the_mean_size": 3.0, "mean_absolute_difference_in_changes_between_members_as_percent_of_their_mean_size": 5.0}, "PBEsol against r²SCAN": {"on_each_member's_sign": {"agree": 2, "disagree": 0}, "on_each_pair's_order": {"agree": 1, "disagree": 0}, "mean_difference": -0.025, "mean_absolute_difference_as_percent_of_the_mean_size": 3.0, "mean_absolute_difference_in_changes_between_members_as_percent_of_their_mean_size": 3.0}}}, {"quantity": "shift from free Hf(OtBu)4's C bonded to 3 H and C, in eV", "methods_and_checks": ["Plane-wave PAW DFT in VASP 6.6.1, as the difference of total energies with and without a core hole, corrected on a surface for the hole's periodic images. Each functional takes the same structure, which r²SCAN+rVV10 in our DFT code relaxed, mostly from a learned potential's proposal. Each element's binding energies are tied to one measured line, so the functionals' agreement on their size shows little, and it's their changes between members that test them. The runs have a frozen core, and on our test molecules r²SCAN's 2p shifts of Al, Si, P and S were on average 6 to 7% larger than all-electron PySCF's, by up to 0.6 eV, and some metals' were off by as large a share or more. A small shift whose initial- and final-state parts nearly cancel can be off by a larger one. A member with unlike atoms of an element gives the sort that its note names. Unless the quantity names an element, that atom can be of another element from one member to the next, as the one that binds comes first. Outside metals each face has its own zero, its vacuum level, so a change of binding energy between faces includes that of their potentials, and spectra wouldn't show it as it stands. Members can differ in their site and coverage, and their own records have the known errors."], "members": [{"member": "hydroxylated α-Al₂O₃(0001), with 15.3 bridging OH per nm²", "note": "1s of C in Hf(OtBu)4, bonded to 3 H and C; counted from free Hf(OtBu)4's C bonded to 3 H and C; its sort is unchecked against measurements", "r²SCAN": -1.4, "HSE06": -1.41, "PBEsol": -1.41}, {"member": "hydroxylated monoclinic HfO₂(-111), with 2.3 terminal OH and 2.3 bridging OH per nm²", "note": "1s of C in Hf(OtBu)4, bonded to 3 H and C; counted from free Hf(OtBu)4's C bonded to 3 H and C; its sort is unchecked against measurements", "r²SCAN": -0.59, "HSE06": -0.59, "PBEsol": -0.63}], "agreement": {"margin": 0.1, "all methods": {"on_each_member's_sign": {"agree": 2, "disagree": 0}, "on_each_pair's_order": {"agree": 1, "disagree": 0}}, "HSE06 against r²SCAN": {"on_each_member's_sign": {"agree": 2, "disagree": 0}, "on_each_pair's_order": {"agree": 1, "disagree": 0}, "mean_difference": -0.005, "mean_absolute_difference_as_percent_of_the_mean_size": 0.5, "mean_absolute_difference_in_changes_between_members_as_percent_of_their_mean_size": 1.2}, "PBEsol against r²SCAN": {"on_each_member's_sign": {"agree": 2, "disagree": 0}, "on_each_pair's_order": {"agree": 1, "disagree": 0}, "mean_difference": -0.025, "mean_absolute_difference_as_percent_of_the_mean_size": 2.5, "mean_absolute_difference_in_changes_between_members_as_percent_of_their_mean_size": 3.7}}}, {"quantity": "shift from the substrate's own line, of a surface atom that the species has changed, in eV", "methods_and_checks": ["Plane-wave PAW DFT in VASP 6.6.1, as the difference of total energies with and without a core hole, corrected on a surface for the hole's periodic images. Each functional takes the same structure, which r²SCAN+rVV10 in our DFT code relaxed, mostly from a learned potential's proposal. Each element's binding energies are tied to one measured line, so the functionals' agreement on their size shows little, and it's their changes between members that test them. The runs have a frozen core, and on our test molecules r²SCAN's 2p shifts of Al, Si, P and S were on average 6 to 7% larger than all-electron PySCF's, by up to 0.6 eV, and some metals' were off by as large a share or more. A small shift whose initial- and final-state parts nearly cancel can be off by a larger one. A member with unlike atoms of an element gives the sort that its note names. Unless the quantity names an element, that atom can be of another element from one member to the next, as the one that binds comes first. Outside metals each face has its own zero, its vacuum level, so a change of binding energy between faces includes that of their potentials, and spectra wouldn't show it as it stands. Members can differ in their site and coverage, and their own records have the known errors."], "members": [{"member": "hydroxylated α-Al₂O₃(0001), with 15.3 bridging OH per nm²", "note": "1s of surface O bonded to H and Al, and to Hf of the species; its sort is unchecked against measurements", "r²SCAN": 2.01, "HSE06": 2.07, "PBEsol": 1.85}, {"member": "hydroxylated monoclinic HfO₂(-111), with 2.3 terminal OH and 2.3 bridging OH per nm²", "note": "4f7/2 of surface Hf bonded to 6 O, and to O of the species; its sort is unchecked against measurements", "r²SCAN": -0.01, "HSE06": 0.01, "PBEsol": -0.02}], "agreement": {"margin": 0.1, "all methods": {"on_each_member's_sign": {"agree": 1, "disagree": 0, "too_close_to_tell": 1}, "on_each_pair's_order": {"agree": 1, "disagree": 0}}, "HSE06 against r²SCAN": {"on_each_member's_sign": {"agree": 1, "disagree": 0, "too_close_to_tell": 1}, "on_each_pair's_order": {"agree": 1, "disagree": 0}, "mean_difference": 0.04, "mean_absolute_difference_as_percent_of_the_mean_size": 4.0, "mean_absolute_difference_in_changes_between_members_as_percent_of_their_mean_size": 2.0}, "PBEsol against r²SCAN": {"on_each_member's_sign": {"agree": 1, "disagree": 0, "too_close_to_tell": 1}, "on_each_pair's_order": {"agree": 1, "disagree": 0}, "mean_difference": -0.085, "mean_absolute_difference_as_percent_of_the_mean_size": 8.4, "mean_absolute_difference_in_changes_between_members_as_percent_of_their_mean_size": 7.4}}}]}